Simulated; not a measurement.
{"formula": "Sr2GeTe2S2", "space_group": "P2_1/m", "property": "spin–orbit splittings at the band edges", "method": {"name": "r²SCAN with spin–orbit coupling", "program": "dft", "known_error": "In our tests on 11 semiconductors with no atom heavier than tellurium, r²SCAN's split-off energies were typically 5% under the measured ones (in Carrier and Wei, arXiv:cond-mat/0403409), while its gaps are usually too narrow, and its spin splittings have had only one test against measurement (Sakano et al., arXiv:1205.3005)."}, "notes": ["The bands, and so the gap, were made self-consistent with spin–orbit coupling, with no atom moved.", "The crystal has an inversion, which with time reversal keeps every level twofold, so no band's spins are split.", "Coordinates of k are in the reciprocal axes of the conventional cell.", "The remaining notes are on the crystal's structure and ground state.", "Without spin–orbit coupling, a narrow gap in r²SCAN+rVV10 of a compound of Sb, Te, Hg or Tl can be too wide as well as too narrow."], "structure": {"cell": {"a": 7.213, "b": 6.843, "c": 8.517, "beta": 106.97}, "sites": [["Sr", "2e", 0.2187, 0.25, 0.0581], ["Sr", "2e", 0.19, 0.25, 0.5451], ["Ge", "2e", 0.7713, 0.25, 0.1885], ["Te", "2e", 0.6071, 0.25, 0.417], ["Te", "2e", 0.5932, 0.25, 0.882], ["S", "4f", 0.0176, 0.5025, 0.7599]], "relaxed_in": "r²SCAN+rVV10", "starting_structure": "a guess, made by putting other elements into a known structure and scaling its cell"}, "values": {"r²SCAN_gap_without_the_coupling_eV": 0.68, "r²SCAN_gap_with_the_coupling_eV": 0.61, "valence_top_at": "Γ", "conduction_bottom_at": "zone-boundary point k = (0.5, 0, 0)", "valence_spin_splitting_meV": 0, "valence_spin_splitting_coefficient_α_eV_Å": 0, "conduction_spin_splitting_meV": 0, "conduction_spin_splitting_coefficient_α_eV_Å": 0}, "ground_state": {"method": "r²SCAN+rVV10", "program": "dft", "energy_above_hull_meV_per_atom": 17, "magnetic_order": "none"}, "notes_on_the_results": {"notes": ["Without the coupling, neither edge is a threefold level that lies clear of the other bands, so no split-off energy is given."]}, "run_times": {"this_property": ["r²SCAN single point, 2 runs (14 atoms): 15 s (24 k-points) and 28 s (96 k-points) on 4 vCPUs (AMD EPYC).", "r²SCAN single point with band energies, 2 runs (14 atoms, 60 k-points): 9 s (bands at 35 k-points) and 29 s (bands at 130 k-points) on 16 vCPUs (AMD EPYC).", "r²SCAN+SOC single point with band energies (14 atoms, 40 k-points, with a search for the band edges over many further k-points): 23 s on 16 vCPUs (AMD EPYC).", "Together these used 19 vCPU-minutes."]}}